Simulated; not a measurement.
{"formula": "Zr2Rh5Ga", "space_group": "Pbam", "property": "relaxed structure and formation energy", "method": {"name": "r²SCAN", "program": "dft", "known_error": "On alloys and other crystals with few anions or none in our tests, it missed measured formation enthalpies by 0.05 eV per atom and volumes by 1.5% on average. Its competing phases and elements may have used any of our builds. Put on one zero, their energies agreed within 0.13 meV per atom in nine of ten, but about one magnetic run in fifty ended in another state."}, "notes": ["A learned potential took the relaxation's first steps, and DFT finished it. No distortion of lower symmetry was looked for, except any that an order of spins or orbitals brings, so the crystal may be unstable against one.", "The hull is built from a list of measured and predicted phases of these elements, in the same method. Most of those were relaxed by a learned potential and then loosely by DFT, which in a few left the potential's cell as it was.", "In our tests the cohesive energies of 22 transition metals missed by 0.4 eV per atom on average, and a compound carries its elements' errors in proportion.", "The states at the Fermi level are averaged over about 0.1 eV.", "A label such as Rh1 counts that element's sites, in the structure's order.", "The formation energy is relative to ω-Zr (lower in r²SCAN than its usual form), fcc Rh and α-Ga.", "Our list of phases has no other structure of this formula, so none was compared."], "structure": {"cell": {"a": 5.519, "b": 10.932, "c": 4.045}, "sites": [["Zr", "4g", 0.1902, 0.1381, 0], ["Rh", "2b", 0, 0, 0.5], ["Rh", "4g", 0.1956, 0.3895, 0], ["Rh", "4h", 0.0586, 0.747, 0.5], ["Ga", "2d", 0, 0.5, 0.5]], "relaxed_in": "r²SCAN", "before_relaxation": {"source": "a calculated one from the Alexandria database", "space_group": "Pbam", "cell": {"a": 5.577, "b": 11.029, "c": 4.08}, "sites": [["Zr", "4g", 0.1899, 0.1382, 0], ["Rh", "2b", 0, 0, 0.5], ["Rh", "4g", 0.195, 0.3897, 0], ["Rh", "4h", 0.0593, 0.7474, 0.5], ["Ga", "2d", 0, 0.5, 0.5]]}}, "values": {"formation_energy_eV_per_atom": -0.903, "energy_above_hull_meV_per_atom": 0, "cohesive_energy_eV_per_atom": 6.08, "band_gap_eV": 0.0, "states_at_fermi_level_per_eV_per_atom": 0.55, "unenhanced_sommerfeld_coefficient_mJ_per_K2_per_mol_of_atoms": 1.31, "density_g_per_cm3": 10.43, "volume_Å3_per_atom": 15.25, "magnetic_order": "none", "dimensions_of_bonding": 3, "is_polar": false, "nearest_neighbours_Å": {"Rh–Ga": 2.59, "Zr–Rh": 2.73}, "neighbours": {"Zr": "10 Rh at 2.73 to 2.81 Å and 2 Ga at 3.05 Å [cuboctahedron]", "Rh1": "4 Zr at 2.73 Å, 2 Ga at 2.76 Å and 6 Rh (2 at 2.79 and 4 at 2.89 Å) [cuboctahedron]", "Rh2": "2 Ga at 2.59 Å, 4 Zr (2 at 2.75, 1 at 2.79 and 1 at 2.81 Å) and 6 Rh (2 at 2.88 and 4 at 2.89 Å)", "Rh3": "1 Ga at 2.72 Å, 4 Zr (2 at 2.73 and 2 at 2.75 Å) and 7 Rh at 2.76 to 2.89 Å [cuboctahedron]", "Ga": "8 Rh (4 at 2.59, 2 at 2.72 and 2 at 2.76 Å) and 4 Zr at 3.05 Å [cuboctahedron]"}, "shortest_distances_of_other_pairs_Å": {"Zr–Zr": 3.68}, "lowest_mixture_of_other_formulas": [{"formula": "ZrRh3", "space_group": "Pm-3m", "share_of_atoms": 0.5, "formation_energy_eV_per_atom": -0.74, "structure_is_from": "the Materials Project"}, {"formula": "Rh2ZrGa", "space_group": "I4/mmm", "share_of_atoms": 0.5, "formation_energy_eV_per_atom": -0.945, "structure_is_from": "OQMD"}], "energy_above_that_mixture_meV_per_atom": -61}, "notes_on_the_results": {"notes": ["The relaxed crystal is itself among the listed phases, one from Alexandria.", "No lower state came from starting with parallel spins."]}, "run_times": {"relaxation_and_ground_state": ["The learned potential PET-MAD, first guess at the structure, which DFT may not use (16 atoms): 26 s on 4 vCPUs (Intel Xeon).", "r²SCAN single point, 5 runs (16 atoms): from 9 s (140 k-points, light settings) to 61 s (140 k-points, spin-polarised, light settings) on 4 vCPUs, summing to 3.0 min.", "r²SCAN relaxation (16 atoms, 168 k-points, 5 steps): 75 s on 4 vCPUs (Intel Xeon Platinum 8175M).", "r²SCAN single point with band energies (16 atoms, 180 k-points, bands at 183 k-points): 53 s on 4 vCPUs (AMD EPYC).", "Together these used 22 vCPU-minutes."]}}